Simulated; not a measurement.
{"formula": "Li5Pt2H9", "space_group": "I4/mcm", "property": "elastic stiffness", "method": {"name": "r²SCAN, from the stresses under strains of about 1% with the atoms relaxed, at 0 K", "program": "dft", "known_error": "In our tests of r²SCAN on semiconductors and insulators without moments, the bulk modulus was typically 6% from the measured one (167 crystals), and the shear modulus 4%, mostly too high (57)."}, "notes": ["The constants are the independent ones, in Voigt's notation, with x along a and y in the plane of a and b.", "The first three moduli are a polycrystal's, as Hill's means of Reuss's and Voigt's bounds, and they give the sound speeds and the Debye temperature. The hydrostatic bulk modulus is a single crystal's, in the limit of zero pressure. The minimum conductivity is Cahill's estimate of what vibrations alone would carry in the same solid fully disordered, at high temperature, and isn't the crystal's.", "An elastically stable crystal can still have unstable vibrations.", "The values leave out spin–orbit coupling."], "caution": "Some of these results are doubtful; see the notes after them.", "values": {"bulk_modulus_GPa": 39.9, "shear_modulus_GPa": 18.0, "young_modulus_GPa": 47.0, "poisson_ratio": 0.3, "elastically_stable": true, "elastic_constants_GPa": {"C11": 57.5, "C12": 52.6, "C13": 11.5, "C33": 92.7, "C44": 28.4, "C66": 32.3}, "density_g_per_cm3": 4.93, "hydrostatic_bulk_modulus_GPa": 39.9, "bulk_modulus_bounds_GPa": [39.9, 39.9], "shear_modulus_bounds_GPa": [9.4, 26.6], "universal_anisotropy_index": 9.2, "bulk_over_shear_modulus": 2.21, "young_moduli_along_x_y_z_GPa": [9.4, 9.4, 90.3], "linear_compressibilities_along_x_y_z_per_TPa": [8.17, 8.17, 8.76], "longitudinal_sound_speed_km_per_s": 3.6, "transverse_sound_speed_km_per_s": 1.91, "mean_sound_speed_km_per_s": 2.14, "debye_temperature_K": 304, "minimum_lattice_thermal_conductivity_W_per_m_K": 0.94}, "structure": {"cell": {"a": 8.314, "c": 8.465}, "sites": [["Li", "4c", 0, 0, 0], ["Li", "16l", 0.149, 0.649, 0.1581], ["Pt", "8h", 0.3421, 0.8421, 0], ["H", "4d", 0, 0.5, 0], ["H", "32m", 0.0743, 0.2283, 0.1353]], "relaxed_in": "r²SCAN", "starting_structure": "a calculated one from the Materials Project"}, "ground_state": {"method": "r²SCAN", "program": "dft", "energy_above_hull_meV_per_atom": 4, "magnetic_order": "none"}, "notes_on_the_results": {"notes": ["The crystal is so anisotropic that its polycrystal's shear modulus, and what follows from that, is only a rough guide.", "The remaining notes are on the crystal's structure and ground state.", "In r²SCAN, a gap as narrow as this crystal's is often half the real one, or less."]}, "run_times": {"this_property": ["r²SCAN relaxation in a fixed cell for the elastic constants, 5 runs (32 atoms, 10×10×10 k-mesh): from 22 s (1 step) to 2.6 min (5 steps) on 16 vCPUs (AMD EPYC), summing to 7.6 min.", "r²SCAN single point for the elastic constants (32 atoms, 10×10×10 k-mesh): 17 s on 16 vCPUs (AMD EPYC).", "Together these used 2.1 vCPU-hours."]}}